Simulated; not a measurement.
{"formula": "Ta2Co5ZnB2", "space_group": "P4/mbm", "property": "altermagnetism and spin splitting", "method": {"name": "r²SCAN", "program": "dft", "known_error": "Its classing of a given order agreed with a second analysis for all 137 antiferromagnets in our tests, so it is as sure as the calculated order and structure."}, "notes": ["The values leave out spin–orbit coupling.", "The remaining notes are on the crystal's structure and ground state.", "r²SCAN puts the magnetic metals Cr, Fe and Co too low in energy beside many of their compounds, so one that has been made can seem unstable, most of all where that element is among its competing phases.", "r²SCAN can give a metal moments that are too large, or that the real one lacks, and can choose the wrong order."], "values": {"is_altermagnet": false, "largest_spin_moment_within_a_sphere_μB": 0.92, "best_other_order_less_best_altermagnet_meV_per_magnetic_atom": -26}, "structure": {"cell": {"a": 8.617, "c": 2.926}, "sites": [["Ta", "4g", 0.1765, 0.6765, 0], ["Co", "2c", 0, 0.5, 0.5], ["Co", "8j", 0.0687, 0.2207, 0.5], ["Zn", "2a", 0, 0, 0], ["B", "4g", 0.379, 0.879, 0]], "relaxed_in": "r²SCAN", "starting_structure": "a calculated one from the Alexandria database"}, "ground_state": {"method": "r²SCAN", "program": "dft", "energy_above_hull_meV_per_atom": 43, "magnetic_order": "antiferromagnetic"}, "notes_on_the_results": {"notes": ["In the calculated order, spins are parallel out to 2.82 Å, and opposed in all of the Co1–Co1 pairs at 2.93 Å and in all of the Co2–Co2 pairs at 2.93 Å. An element's sites are numbered as they come in the structure. The real crystal's pattern can be another.", "It isn't an altermagnet, since a translation takes one spin's atoms to the other's, which makes the two spins' bands the same at every k-point. Of the orders that were searched, the best altermagnet lies 26 meV per Co higher. That compares the best order of each sort on the structure and k-points of the search's rougher runs, and so leaves out what each gains by relaxing."]}}